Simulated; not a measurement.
{"material": "amorphous Nb₇₀Si₂₂Ta₈ oxide", "family": "optical oxide films and glasses", "design": {"base": "Nb", "second": "Ta", "second_percent": 8, "third": "Si", "third_percent": 22, "fourth": null, "fourth_percent": 0}, "nominal_atomic_percent": {"Nb": 20.65, "O": 70.5, "Si": 6.49, "Ta": 2.36}, "method": "One cell of this glass, which learned potentials quenched from the melt and DFT then relaxed. One cell's values scatter about the glass's. Springs kept the hot anions from pairing. So fast a quench leaves more disorder than a real glass has, and the composition may really crystallise or unmix. VASP then calculated the cells in r²SCAN+rVV10 at one k-point, without spin. A cell counts as relaxed if no force is over 0.15 eV/Å. A learned potential proposes how the ions follow a strain or a field, and directions in which it slides are pinned. That can leave one cell's modulus a fifth too high. The moduli are Voigt's averages, an upper bound. Neighbours are counted within 1.32 times the cation's usual distance to its three nearest anions, and their means are over the cations. The mean bond length averages each kind of bond's median. The formation energy is from the elements' crystals and molecules, whose runs had their own cutoff and k-meshes, with no correction. The electrons' responses are plain r²SCAN's. The spectrum is of independent electrons on a finer mesh, with the empty bands raised by HSE06's shift. Tauc's line is fitted where α is 30,000 to 200,000 per cm, and no gap is given where it ends well below the cells' lowest transitions. The index is at 633 nm, from ε∞ in a finite field, with that spectrum's dispersion.", "check_against_measurements": {"summary": "Against measurements on dense films and bulk glasses of oxides and oxynitrides, this method's mean error, and its root-mean-square error in a change, were: density 1% low and 5% (45 cases); Young's modulus 18% low and 21% (29 cases); index 1% high and 3% (34 cases); dielectric constant κ 3% low and 37% (76 cases); Tauc gap 13% low and 23% (31 cases, and 1 with no value). Over amorphous materials of all sorts, they were 1% high and 2% for 50 bond lengths, and 1% high and 13% for 53 coordination numbers. No formation energy or thermal conductivity was compared.", "properties": {"density": {"bar": "met", "least_change_taken_as_resolved": "12%"}, "Young's modulus": {"bar": "missed, with an error in a change of 21% (23% among films), against a bar of 11% and 64% for predicting no change", "least_change_taken_as_resolved": "26%"}, "refractive index": {"bar": "missed, with an error in a change of 4.1% among films, against a bar of 3.5% and 19% for predicting no change", "least_change_taken_as_resolved": "7%"}, "dielectric constant κ": {"bar": "missed, with an error in a change of 37% (45% among films), against a bar of 15% and 90% for predicting no change", "least_change_taken_as_resolved": "57%"}, "Tauc gap": {"bar": "missed, with an error in a change of 23%, against a bar of 9% and 39% for predicting no change", "least_change_taken_as_resolved": "26%"}, "mean bond length": {"bar": "missed, with an error in a change of 2.7% among films, against a bar of 2% and 22% for predicting no change", "least_change_taken_as_resolved": "4%"}, "mean coordination number": {"bar": "missed, with an error in a change of 13% (15% among films), against a bar of 10% and 69% for predicting no change", "least_change_taken_as_resolved": "17%"}}}, "atoms_in_the_cell": {"Nb": 20, "O": 69, "Si": 7, "Ta": 2}, "density_g_per_cm3": 3.758, "youngs_modulus_gpa": 60.925, "mean_coordination": 5.103, "mean_bond_length_angstrom": 1.876, "formation_energy_ev_per_atom": -2.87, "bulk_modulus_gpa": 39.827, "shear_modulus_gpa": 24.467, "failures": [], "structure_from_the_learned_potential": {"cubic_cell_side_angstrom": 11.668, "positions_angstrom": {"Nb": [[1.474, 8.333, 7.985], [11.421, 3.895, 1.817], [2.997, 5.164, 1.809], [11.058, 1.123, 10.045], [10.709, 8.075, 5.329], [1.747, 2.071, 7.226], [7.136, 3.51, 6.161], [5.79, 7.774, 3.436], [0.788, 0.893, 3.877], [3.428, 0.209, 0.313], [7.327, 2.548, 2.733], [3.843, 10.965, 8.652], [1.044, 6.451, 10.909], [5.689, 0.147, 6.534], [8.209, 4.625, 0.464], [9.004, 5.761, 3.779], [6.297, 10.807, 1.275], [4.38, 1.197, 3.116], [2.536, 7.467, 4.556], [2.061, 9.697, 2.061]], "O": [[4.285, 10.541, 6.794], [4.284, 9.409, 9.63], [4.555, 6.948, 4.626], [6.779, 5.852, 0.219], [4.171, 11.136, 2.183], [2.124, 6.391, 3.107], [9.581, 8.923, 0.627], [0.786, 6.407, 8.677], [10.636, 0.227, 4.194], [10.212, 6.373, 5.472], [5.249, 11.165, 11.5], [7.738, 2.549, 4.685], [4.362, 4.833, 0.496], [4.905, 6.72, 1.973], [8.293, 10.772, 3.558], [8.571, 4.527, 10.255], [2.418, 6.555, 0.498], [6.091, 9.102, 1.975], [3.844, 1.774, 1.112], [9.99, 3.669, 0.723], [10.506, 4.522, 8.402], [3.082, 3.093, 6.024], [3.069, 0.318, 10.145], [1.76, 11.336, 1.033], [1.717, 3.934, 1.442], [1.929, 10.044, 8.399], [7.233, 3.076, 0.808], [0.599, 8.648, 1.794], [8.885, 1.48, 2.594], [8.152, 3.644, 7.76], [0.198, 1.923, 11.328], [5.605, 4.629, 6.018], [11.463, 8.483, 7.07], [4.945, 0.489, 4.778], [10.16, 7.56, 3.277], [3.161, 9.296, 0.376], [9.135, 9.164, 5.42], [2.487, 5.769, 5.673], [7.359, 11.043, 6.093], [6.384, 0.735, 2.281], [10.638, 4.705, 3.285], [0.509, 1.248, 8.509], [1.399, 10.835, 3.52], [2.572, 8.084, 6.606], [6.088, 2.025, 6.719], [5.512, 2.757, 3.297], [8.073, 4.375, 2.67], [8.192, 4.996, 5.216], [10.249, 11.135, 1.745], [0.872, 1.443, 5.684], [11.342, 7.63, 11.077], [9.633, 2.246, 9.471], [0.031, 5.846, 1.062], [0.793, 8.253, 4.609], [3.687, 4.399, 3.45], [7.979, 10.913, 0.418], [5.54, 0.119, 8.497], [2.333, 7.796, 9.931], [6.521, 9.125, 4.626], [7.373, 6.86, 3.466], [2.627, 1.572, 3.578], [10.302, 11.133, 10.761], [9.15, 6.217, 1.342], [3.121, 1.028, 7.664], [1.344, 3.839, 7.92], [4.774, 7.309, 11.03], [0.635, 4.656, 10.363], [0.106, 2.2, 2.685], [3.259, 8.818, 3.346]], "Si": [[0.384, 4.818, 8.747], [5.241, 6.217, 0.453], [3.635, 8.427, 10.753], [9.519, 0.073, 3.058], [7.838, 10.004, 4.925], [9.563, 10.52, 0.407], [9.207, 3.743, 8.986]], "Ta": [[3.826, 4.583, 5.29], [10.588, 7.473, 1.346]]}}, "structure_relaxed_by_dft": {"cubic_cell_side_angstrom": 11.587, "positions_angstrom": {"Nb": [[1.436, 8.34, 7.91], [11.389, 3.65, 1.641], [3.012, 5.115, 1.735], [11.062, 1.264, 10.169], [10.621, 8.01, 5.252], [1.813, 2.164, 7.223], [7.193, 3.513, 6.045], [5.766, 7.682, 3.407], [0.794, 0.805, 3.978], [3.375, 0.198, 0.37], [7.277, 2.505, 2.728], [3.753, 11.008, 8.612], [1.027, 6.383, 10.781], [5.668, 0.194, 6.508], [8.087, 4.582, 0.456], [9.082, 5.684, 3.641], [6.254, 10.718, 1.246], [4.367, 1.165, 3.143], [2.528, 7.342, 4.539], [2.061, 9.59, 2.098]], "O": [[3.977, 10.785, 6.729], [4.2, 9.396, 9.507], [4.548, 6.752, 4.573], [6.766, 5.94, 0.223], [4.153, 11.007, 2.176], [2.11, 6.288, 3.061], [9.521, 8.849, 0.557], [0.7, 6.432, 8.561], [10.518, 0.225, 4.239], [10.155, 6.292, 5.407], [5.193, 11.091, 11.398], [7.775, 2.404, 4.645], [4.359, 4.819, 0.389], [4.814, 6.656, 1.936], [8.161, 10.739, 3.527], [8.423, 4.554, 10.146], [2.39, 6.512, 0.456], [6.085, 8.997, 1.917], [3.822, 1.771, 1.164], [9.822, 3.664, 0.68], [10.369, 4.516, 8.302], [3.11, 3.038, 5.926], [2.876, 0.284, 10.171], [1.718, 11.263, 1.15], [1.721, 3.883, 1.333], [1.854, 10.058, 8.329], [7.067, 3.075, 0.783], [0.605, 8.535, 1.763], [8.859, 1.476, 2.493], [8.091, 3.469, 7.713], [0.126, 2.105, 11.584], [5.631, 4.589, 5.982], [11.371, 8.479, 6.966], [5.013, 0.309, 4.666], [10.134, 7.482, 3.225], [3.111, 9.261, 0.372], [9.027, 9.058, 5.315], [2.502, 5.669, 5.63], [7.324, 10.946, 6.1], [6.315, 0.769, 2.207], [10.574, 4.593, 3.136], [0.587, 1.477, 8.68], [1.358, 10.66, 3.599], [2.56, 8.056, 6.545], [5.998, 2.004, 6.585], [5.501, 2.72, 3.455], [7.971, 4.328, 2.64], [8.206, 4.871, 5.136], [10.203, 10.985, 1.801], [0.956, 1.23, 5.81], [11.254, 7.583, 10.933], [9.609, 2.29, 9.568], [11.577, 5.745, 0.933], [0.802, 8.137, 4.555], [3.667, 4.293, 3.347], [7.949, 10.863, 0.419], [5.543, 0.02, 8.455], [2.284, 7.765, 9.828], [6.403, 9.064, 4.598], [7.332, 6.787, 3.45], [2.605, 1.485, 3.637], [10.325, 11.15, 10.754], [9.073, 6.155, 1.421], [3.208, 1.362, 7.969], [1.284, 3.958, 7.637], [4.73, 7.32, 10.916], [0.671, 4.583, 10.163], [0.12, 2.153, 2.775], [3.295, 8.699, 3.341]], "Si": [[0.334, 4.843, 8.573], [5.211, 6.222, 0.406], [3.579, 8.419, 10.641], [9.439, 0.075, 3.061], [7.733, 9.936, 4.89], [9.532, 10.453, 0.418], [9.108, 3.724, 8.943]], "Ta": [[3.888, 4.532, 5.18], [10.541, 7.395, 1.272]]}}, "run_times": ["melt and quench on the learned potential PET-MAD-S 1.6 (with VASP's single points, to correct its pressure), 6 runs (98 to 102 atoms): 3,848 to 7,537 s each on 4 vCPUs (AMD EPYC, Intel Xeon).", "r²SCAN+rVV10 relaxation in VASP, 6 runs (98 to 102 atoms): 366 to 1,666 s each on 16 vCPUs (AMD EPYC, Intel Xeon).", "r²SCAN response to a field in VASP, 4 runs (98 to 102 atoms): 2,218 to 6,834 s each on 16 vCPUs (AMD EPYC, Intel Xeon).", "r²SCAN+rVV10 force constants in VASP, 4 runs (98 to 102 atoms): 722 to 1,459 s each on 16 vCPUs (AMD EPYC).", "r²SCAN+rVV10 elastic constants in VASP, 6 runs (98 to 102 atoms): 1,107 to 2,062 s each on 16 vCPUs (AMD EPYC, Intel Xeon).", "HSE06 levels in VASP, 4 runs (98 to 102 atoms): 251 to 360 s each on 16 vCPUs (AMD EPYC).", "r²SCAN optical spectrum in VASP, 4 runs (98 to 102 atoms): 623 to 1,226 s each on 16 vCPUs (AMD EPYC)."]}